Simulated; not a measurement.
{"formula": "La2O2S", "space_group": "P-3m1", "property": "Bader charges", "method": {"name": "r²SCAN, with Bader's analysis of the density", "program": "our DFT code", "known_error": "In our tests on over 100 crystals, our DFT code's and VASP's mean charges of an element differed by 0.01 e in the median, and by about 0.3 e at most, in perchlorates, where our DFT code's match a calculation with all the electrons."}, "notes": ["A Bader charge is not an oxidation state: in a salt it's usually smaller, and in an alloy it also counts how the atoms share the space.", "Our own script averages the atoms' charges, and gives any maximum of the density on a bond between two like atoms of a non-metal or metalloid to those atoms.", "The remaining notes are on the crystal's structure and ground state.", "The gap in r²SCAN is typically 20 to 30% too narrow, by our tests."], "values": {"mean_charges_e": {"La": 2.06, "O": -1.37, "S": -1.37}, "mean_basin_volumes_Å3": {"La": 19.6, "O": 15.4, "S": 29.3}}, "structure": {"cell": {"a": 4.059, "c": 6.962}, "sites": [["La", "2d", "1/3", "2/3", 0.2807], ["O", "2d", "1/3", "2/3", 0.6277], ["S", "1a", 0, 0, 0]], "relaxed_in": "r²SCAN", "starting_structure": "a measured one from the Crystallography Open Database"}, "ground_state": {"method": "r²SCAN", "program": "our DFT code", "energy_above_hull_meV_per_atom": 0, "magnetic_order": "none"}, "run_times": {"this_property": ["Our DFT code, r²SCAN single point with Bader charges (5 atoms, 450 k-points): 4 s on 4 vCPUs (AMD EPYC)."]}}